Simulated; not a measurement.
{"formula": "C6H5OF", "space_group": "P2_1", "property": "relaxed structure and formation energy", "method": {"name": "r²SCAN+rVV10", "program": "dft", "known_error": "On molecular and organic crystals with hydrogen in our tests, none with a Hubbard U, it put 14 formation energies 0.1 eV per atom below their measured enthalpies, and made volumes 5% too small, on average. Its competing phases and elements may have used any of our builds. Put on one zero, their energies agreed within 0.13 meV per atom in nine of ten, but about one magnetic run in fifty ended in another state."}, "notes": ["The hull is built from a list of measured and predicted phases of these elements, in the same method. Most of those were relaxed by a learned potential and then loosely by DFT, which in a few left the potential's cell as it was.", "The formation energy leaves out zero-point energy, which matters with so much hydrogen.", "The cohesive energy is relative to free atoms, and not to free molecules.", "An organic compound can lie far above the hull and still keep, since its bonds change only over high barriers.", "A label such as C1 counts that element's sites, in the structure's order.", "The formation energy is relative to graphite, H₂ molecules, O₂ molecules and F₂ molecules.", "In a crystal of molecules, the gap in r²SCAN+rVV10 was typically 35 to 45% narrower than by G₀W₀ in our tests."], "structure": {"cell": {"a": 5.565, "b": 4.995, "c": 8.952, "beta": 106.48}, "sites": [["C", "2a", 0.0375, 0, 0.3484], ["C", "2a", 0.0994, 0.8705, 0.8939], ["C", "2a", 0.1387, 0.3817, 0.2102], ["C", "2a", 0.197, 0.4969, 0.7587], ["C", "2a", 0.2061, 0.1958, 0.3308], ["C", "2a", 0.2717, 0.6773, 0.8801], ["H", "2a", 0.0859, 0.8555, 0.4426], ["H", "2a", 0.1493, 1.0133, 0.9889], ["H", "2a", 0.2735, 0.5303, 0.1981], ["H", "2a", 0.4573, 0.666, 0.9609], ["H", "2a", 0.4801, 0.0471, 0.4918], ["O", "2a", 0.4408, 0.2135, 0.4315], ["F", "2a", 0.361, 0.3063, 0.7434]], "relaxed_in": "r²SCAN+rVV10", "before_relaxation": {"source": "a measured one from the Crystallography Open Database", "space_group": "P2_1", "cell": {"a": 5.651, "b": 5.064, "c": 9.319, "beta": 107.52}, "sites": [["C", "2a", 0.0348, 0, 0.3471], ["C", "2a", 0.0942, 0.8589, 0.8904], ["C", "2a", 0.1405, 0.3699, 0.2135], ["C", "2a", 0.1955, 0.4973, 0.7601], ["C", "2a", 0.2028, 0.1908, 0.3315], ["C", "2a", 0.265, 0.672, 0.8785], ["H", "2a", 0.0767, 0.8771, 0.4279], ["H", "2a", 0.1378, 0.982, 0.971], ["H", "2a", 0.2571, 0.4985, 0.2038], ["H", "2a", 0.4254, 0.6642, 0.9498], ["H", "2a", 0.474, 0.0786, 0.477], ["O", "2a", 0.436, 0.2105, 0.433], ["F", "2a", 0.3607, 0.311, 0.7473]]}}, "values": {"formation_energy_eV_per_atom": -0.339, "energy_above_hull_meV_per_atom": 235, "cohesive_energy_eV_per_atom": 5.08, "band_gap_eV": 4.09, "gap_is_direct": false, "least_direct_gap_eV": 4.13, "density_g_per_cm3": 1.56, "volume_Å3_per_atom": 9.18, "magnetic_order": "none", "dimensions_of_bonding": 0, "is_polar": true, "nearest_neighbours_Å": {"H–O": 0.98, "C–H": 1.08, "C–F": 1.35, "C–O": 1.36}, "neighbours": {"C1, C2, C3 and C6": "1 H at 1.08 Å and 2 C at 1.38 to 1.40 Å (C–C–C 117 to 121°)", "C4": "1 F at 1.35 Å and 2 C at 1.38 Å", "C5": "1 O at 1.36 Å and 2 C at 1.39 and 1.40 Å", "H1, H2, H3 and H4": "1 C at 1.08 Å", "H5": "1 O at 0.98 Å, facing 1 O at 1.81 Å (O–H···O 169°)", "O": "1 H at 0.98 Å and 1 C at 1.36 Å", "F": "1 C at 1.35 Å"}, "lowest_mixture_of_other_formulas": [{"formula": "C", "share_of_atoms": 0.423}, {"formula": "(H3O)F", "space_group": "Pnma", "share_of_atoms": 0.385, "formation_energy_eV_per_atom": -1.363, "structure_is_from": "the Materials Project"}, {"formula": "CH4", "space_group": "I-43m", "share_of_atoms": 0.192, "formation_energy_eV_per_atom": -0.258, "structure_is_from": "the Materials Project"}], "energy_above_that_mixture_meV_per_atom": 235}, "measured": ["Measured at 150 K: a = 5.651 Å, b = 5.064 Å, c = 9.319 Å and β = 107.52° (Oswald et al., Acta Crystallographica B, 2005; COD 2100146). The relaxed volume is 6.2% smaller. In the measured cell, the relaxed fractional coordinates put every atom but H within 0.06 Å of its measured place, and every H within 0.23 Å. A measured place of H is often rough, above all where it was found with X-rays, which hardly see H and put it too near the atom that it is bonded to."], "notes_on_the_results": {"notes": ["DFT reaches this structure both by itself and after a learned potential has taken the relaxation's first steps. No distortion of lower symmetry was looked for, except any that an order of spins or orbitals brings, so the crystal may be unstable against one.", "Its volume ends 6% smaller than in the measured structure from which it began. The calculation leaves out thermal and zero-point expansion.", "The strongest bonds, judged by their lengths, form separate C₆H₅OF groups, and the shortest contact between those is H–O at 1.81 Å. Between atoms other than H it is O–O at 2.78 Å.", "No other structure of this formula was found to lie lower.", "No moments survive from a start with parallel spins.", "The band gap is indirect, from a point near k = (0.25, 0, −0.29) to the zone-boundary point k = (0.5, 0, 0). The least direct gap lies at a point near k = (0.32, 0, −0.25). Here k is in the reciprocal axes of the conventional cell."]}, "run_times": {"relaxation_and_ground_state": ["The learned potential PET-MAD, first guess at the structure, which DFT may not use (26 atoms): 16 s on 4 vCPUs (Intel Xeon).", "r²SCAN+rVV10 single point, 2 runs (26 atoms, 36 k-points, spin-polarised): 9 to 10 s each on 16 vCPUs (AMD EPYC).", "r²SCAN+rVV10 relaxation, 5 runs (26 atoms): from 8 s (36 k-points, 2 steps) to 19 s (36 k-points, 14 steps) on 16 vCPUs (AMD EPYC), summing to 72 s.", "r²SCAN+rVV10 single point with band energies, 3 runs (26 atoms, 36 k-points): from 5 s (bands at 27 k-points) to 7 s (bands at 10 k-points) on 16 vCPUs (AMD EPYC), summing to 19 s.", "Together these used 30 vCPU-minutes."]}}